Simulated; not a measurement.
{"formula": "La2ZrO5", "space_group": "Pnma", "property": "relaxed structure and formation energy", "method": {"name": "r²SCAN", "program": "dft", "known_error": "On oxides and halides in our tests, it missed measured formation enthalpies by 0.07 eV per atom and volumes by 1% on average. Its competing phases and elements may have used any of our builds. Put on one zero, their energies agreed within 0.13 meV per atom in nine of ten, but about one magnetic run in fifty ended in another state."}, "notes": ["A learned potential took the relaxation's first steps, and DFT finished it. No distortion of lower symmetry was looked for, except any that an order of spins or orbitals brings, so the crystal may be unstable against one.", "The hull is built from a list of measured and predicted phases of these elements, in the same method. Most of those were relaxed by a learned potential and then loosely by DFT, which in a few left the potential's cell as it was.", "In our tests the cohesive energies of 22 transition metals missed by 0.4 eV per atom on average, and a compound carries its elements' errors in proportion.", "A label such as La1 counts that element's sites, in the structure's order.", "The formation energy is relative to double hcp La, ω-Zr (lower in r²SCAN than its usual form) and O₂ molecules.", "Our list of phases has no other structure of this formula, so none was compared.", "The gap in r²SCAN is typically 20 to 30% too narrow, by our tests."], "structure": {"cell": {"a": 7.765, "b": 3.907, "c": 16.525}, "sites": [["La", "4c", 0.1159, 0.25, 0.0832], ["La", "4c", 0.1322, 0.25, 0.7433], ["Zr", "4c", 0.1236, 0.25, 0.4289], ["O", "4c", 0.2882, 0.25, 0.3323], ["O", "4c", 0.3516, 0.25, 0.4986], ["O", "4c", 0.3922, 0.25, 0.6738], ["O", "4c", 0.4059, 0.25, 0.9671], ["O", "4c", 0.413, 0.25, 0.1518]], "relaxed_in": "r²SCAN", "before_relaxation": {"source": "a calculated one from the Alexandria database", "space_group": "Pnma", "cell": {"a": 7.821, "b": 3.922, "c": 16.607}, "sites": [["La", "4c", 0.1169, 0.25, 0.0829], ["La", "4c", 0.1325, 0.25, 0.7436], ["Zr", "4c", 0.1252, 0.25, 0.4283], ["O", "4c", 0.2905, 0.25, 0.3317], ["O", "4c", 0.3546, 0.25, 0.4991], ["O", "4c", 0.3916, 0.25, 0.6746], ["O", "4c", 0.4033, 0.25, 0.9679], ["O", "4c", 0.4135, 0.25, 0.1527]]}}, "values": {"formation_energy_eV_per_atom": -3.744, "energy_above_hull_meV_per_atom": 20, "cohesive_energy_eV_per_atom": 7.21, "band_gap_eV": 4.25, "gap_is_direct": false, "least_direct_gap_eV": 4.29, "density_g_per_cm3": 5.95, "volume_Å3_per_atom": 15.67, "magnetic_order": "none", "dimensions_of_bonding": 3, "is_polar": false, "nearest_neighbours_Å": {"Zr–O": 2.05, "La–O": 2.31}, "neighbours": {"La1": "8 O (6 at 2.42 to 2.57 and 2 at 2.90 to 2.96 Å) [distorted LaO₈ cube]", "La2": "6 O at 2.31 to 2.52 Å [LaO₆ octahedron, angles 77 to 104°]", "Zr": "6 O (5 at 2.05 to 2.11 and 1 at 2.41 Å)", "O1": "1 Zr at 2.05 Å and 3 La (2 at 2.52 and 1 at 2.90 Å)", "O2 and O5": "1 Zr at 2.11 Å and 3 La at 2.42 to 2.57 Å", "O3": "4 La (1 at 2.31, 1 at 2.32 and 2 at 2.46 Å)", "O4": "3 Zr (2 at 2.07 and 1 at 2.41 Å, the nearest two 142° apart) and 1 La at 2.96 Å"}, "shortest_distances_of_other_pairs_Å": {"Zr–Zr": 3.61, "La–Zr": 3.8, "La–La": 3.82}, "lowest_mixture_of_other_formulas": [{"formula": "La2Zr2O7", "space_group": "Fd-3m", "share_of_atoms": 0.688, "formation_energy_eV_per_atom": -3.801, "structure_is_from": "the Materials Project"}, {"formula": "La2O3", "space_group": "P-3m1", "share_of_atoms": 0.312, "formation_energy_eV_per_atom": -3.683, "structure_is_from": "the Materials Project"}], "energy_above_that_mixture_meV_per_atom": 20}, "notes_on_the_results": {"notes": ["Through its 8 O, La1 shares edges with 8 La and 4 Zr. Through its 6 O, La2 shares edges with 6 La, and corners with 2 La (La–O–La 114°) and 4 Zr. Through its 6 O, Zr shares edges with 4 La and 2 Zr, and corners with 4 La and 2 Zr (Zr–O–Zr 142°).", "No moments survive from a start with parallel spins.", "The band gap is indirect, from Γ to the zone-boundary point k = (0, 0.5, 0.5). The least direct gap lies at Γ. Here k is in the reciprocal axes of the conventional cell."]}, "run_times": {"relaxation_and_ground_state": ["The learned potential PET-MAD, first guess at the structure, which DFT may not use (32 atoms): 11 s on 4 vCPUs (Intel Xeon).", "r²SCAN single point, 2 runs (32 atoms): 35 s (80 k-points) and 95 s (20 k-points, spin-polarised) on 4 vCPUs (AMD EPYC).", "r²SCAN relaxation (32 atoms, 20 k-points, 7 steps): 77 s on 4 vCPUs (Intel Xeon).", "r²SCAN single point with band energies, 3 runs (32 atoms, 16 k-points): from 30 s (bands at 13 k-points) to 49 s (bands at 46 k-points) on 4 vCPUs, summing to 1.9 min.", "Together these used 22 vCPU-minutes."]}}